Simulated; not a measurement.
{"material": "amorphous Al₀.₉Zr₀.₁O₁.₁₃N₀.₂₈ on GaN", "family": "amorphous insulators on GaN and silicon carbide", "design": {"channel": "GaN", "host": "Al", "guest": "Zr", "share": 0.1, "nitrogen": 0.2}, "what": "one periodic stack of amorphous Al₀.₉Zr₀.₁O₁.₁₃N₀.₂₈ and GaN(0001), with two interfaces", "formula": "Al49Ga120Zr5H18N137O67", "method": "Quenched from the melt with the learned potential PET-MAD, and partly relaxed in r²SCAN with the channel's inner planes held. The barriers use this stack's line-up, HSE06 edges for the channel, and dielectric-dependent PBE0 edges for the vibrating glass. The channel is two mirrored halves, whose backs are capped with hydrogen and face each other across a gap.", "check_against_measurements": {"summary": "Barriers for holes were compared with 18 photoemission values from three groups, mostly of simple oxides on GaN. A change of insulator within one group's values was 0.63 eV off, against 1.03 eV for predicting no change, but among the metal oxides alone it was hardly better than predicting no change. Barriers for electrons failed the same check (1.6 eV off, no better than no change), and oxynitrides, the interface's own dipole and the other properties are unchecked.", "properties": {"barrier for holes": {"bar": "missed, with an error in a change of 0.63 eV, where 0.5 was allowed and predicting no change gives 1.03", "least_change_taken_as_resolved": "0.65 eV"}}, "failed": {"barrier for electrons": "an error in a change of 1.63 eV, against a bar of 0.50 and 1.60 for predicting no change"}}, "known_limit": "Against 12 measured cases on GaN and SiC, ten of this method's conduction edges were within about 0.8 eV, as often high as low. MgO's was about 3 eV too low, and that of an oxide of Al and Ti 1.5 eV too high. So a change in the barrier for electrons between insulators was no better than predicting none.", "caveats": ["By our own rule, a cell is partly crystallised if its cations' strongest Bragg peak is over half a perfect crystal's. Glassy ones have 0.15 to 0.4 of it, and some lie between.", "The hybrid's gaps of these glasses can miss those of real films by about 2 eV either way. Silica's is 9.9 eV against a measured 8.9 (Afanas'ev and Stesmans, 2000), and MgO's barriers on GaN are 2.3 eV for holes and 0.1 for electrons, against a measured 1.2 and 2.8 (Supardan and colleagues, 2019)."], "against_photoemission": "This very pair wasn't compared. In the check's Al₂O₃ on GaN, the insulator's conduction edge over the channel's valence edge is 0.13 eV above the median of 3 series of measurements (whose values span 0.8 eV), and the barrier for holes is within 0.1 eV of the median of 2 series of measurements (whose values span 0.8 eV). Nitrogen moves the valence edge, and this design may miss by another amount.", "quench_ps": 13.8, "partly_crystallised": false, "strongest_bragg_peak_of_the_cations": 0.225, "barriers_ev": {"electrons": 2.249, "holes": 0.443}, "r2scan_gap_at_one_k_point_ev": 0.882, "largest_force_left_ev_angstrom": 0.178, "structure_from_learned_potential": {"lattice_angstrom": [[9.567, 5.524, 0.0], [-9.567, 5.524, 0.0], [0.0, 0.0, 45.737]], "sites_fractional": [["Ga", 0.9918, 0.495, 0.6136], ["Ga", 0.1604, 0.8269, 0.6146], ["Ga", 0.9938, 0.9982, 0.6156], ["Ga", 0.1656, 0.3314, 0.613], ["Ga", 0.3244, 0.6614, 0.6123], ["Ga", 0.3265, 0.1601, 0.6131], ["Ga", 0.4975, 0.5021, 0.6126], ["Ga", 0.6654, 0.8336, 0.6124], ["Ga", 0.497, 0.9995, 0.6116], ["Ga", 0.6632, 0.3329, 0.6099], ["Ga", 0.8292, 0.6672, 0.6121], ["Ga", 0.8346, 0.1685, 0.6155], ["N", 0.1605, 0.6635, 0.5988], ["N", 0.328, 0.9949, 0.5992], ["N", 0.1614, 0.1629, 0.5998], ["N", 0.3301, 0.4978, 0.5989], ["N", 0.4949, 0.83, 0.6005], ["N", 0.4922, 0.331, 0.6002], ["N", 0.6622, 0.6662, 0.5983], ["N", 0.8314, 0.001, 0.5995], ["N", 0.6656, 0.1649, 0.5989], ["N", 0.8283, 0.5003, 0.5975], ["N", 0.9985, 0.8349, 0.5998], ["N", 0.9996, 0.3314, 0.5998], ["Ga", 0.1655, 0.6665, 0.5566], ["Ga", 0.3319, 0.9988, 0.5565], ["Ga", 0.1653, 0.1655, 0.5569], ["Ga", 0.3327, 0.4995, 0.5563], ["Ga", 0.4994, 0.8327, 0.5567], ["Ga", 0.4985, 0.3331, 0.5566], ["Ga", 0.6665, 0.6666, 0.5561], ["Ga", 0.834, 0.0008, 0.557], ["Ga", 0.6675, 0.1662, 0.5564], ["Ga", 0.8337, 0.5008, 0.5558], ["Ga", 0.0003, 0.8341, 0.5571], ["Ga", 0.9997, 0.333, 0.557], ["N", 0.0, 0.5, 0.5427], ["N", 0.1667, 0.8333, 0.5427], ["N", 0.0, 0.0, 0.5427], ["N", 0.1667, 0.3333, 0.5427], ["N", 0.3333, 0.6667, 0.5427], ["N", 0.3333, 0.1667, 0.5427], ["N", 0.5, 0.5, 0.5427], ["N", 0.6667, 0.8333, 0.5427], ["N", 0.5, 0.0, 0.5427], ["N", 0.6667, 0.3333, 0.5427], ["N", 0.8333, 0.6667, 0.5427], ["N", 0.8333, 0.1667, 0.5427], ["Ga", 0.0, 0.5, 0.4999], ["Ga", 0.1667, 0.8333, 0.4999], ["Ga", 0.0, 0.0, 0.4999], ["Ga", 0.1667, 0.3333, 0.4999], ["Ga", 0.3333, 0.6667, 0.4999], ["Ga", 0.3333, 0.1667, 0.4999], ["Ga", 0.5, 0.5, 0.4999], ["Ga", 0.6667, 0.8333, 0.4999], ["Ga", 0.5, 0.0, 0.4999], ["Ga", 0.6667, 0.3333, 0.4999], ["Ga", 0.8333, 0.6667, 0.4999], ["Ga", 0.8333, 0.1667, 0.4999], ["N", 0.1667, 0.6667, 0.4859], ["N", 0.3333, 1.0, 0.4859], ["N", 0.1667, 0.1667, 0.4859], ["N", 0.3333, 0.5, 0.4859], ["N", 0.5, 0.8333, 0.4859], ["N", 0.5, 0.3333, 0.4859], ["N", 0.6667, 0.6667, 0.4859], ["N", 0.8333, 1.0, 0.4859], ["N", 0.6667, 0.1667, 0.4859], ["N", 0.8333, 0.5, 0.4859], ["N", 0.0, 0.8333, 0.4859], ["N", 1.0, 0.3333, 0.4859], ["Ga", 0.1667, 0.6667, 0.4431], ["Ga", 0.3333, 1.0, 0.4431], ["Ga", 0.1667, 0.1667, 0.4431], ["Ga", 0.3333, 0.5, 0.4431], ["Ga", 0.5, 0.8333, 0.4431], ["Ga", 0.5, 0.3333, 0.4431], ["Ga", 0.6667, 0.6667, 0.4431], ["Ga", 0.8333, 1.0, 0.4431], ["Ga", 0.6667, 0.1667, 0.4431], ["Ga", 0.8333, 0.5, 0.4431], ["Ga", 0.0, 0.8333, 0.4431], ["Ga", 1.0, 0.3333, 0.4431], ["N", 0.0, 0.5, 0.4291], ["N", 0.1667, 0.8333, 0.4291], ["N", 0.0, 0.0, 0.4291], ["N", 0.1667, 0.3333, 0.4291], ["N", 0.3333, 0.6667, 0.4291], ["N", 0.3333, 0.1667, 0.4291], ["N", 0.5, 0.5, 0.4291], ["N", 0.6667, 0.8333, 0.4291], ["N", 0.5, 0.0, 0.4291], ["N", 0.6667, 0.3333, 0.4291], ["N", 0.8333, 0.6667, 0.4291], ["N", 0.8333, 0.1667, 0.4291], ["Ga", 0.0, 0.5, 0.3863], ["Ga", 0.1667, 0.8333, 0.3863], ["Ga", 0.0, 0.0, 0.3863], ["Ga", 0.1667, 0.3333, 0.3863], ["Ga", 0.3333, 0.6667, 0.3863], ["Ga", 0.3333, 0.1667, 0.3863], ["Ga", 0.5, 0.5, 0.3863], ["Ga", 0.6667, 0.8333, 0.3863], ["Ga", 0.5, 0.0, 0.3863], ["Ga", 0.6667, 0.3333, 0.3863], ["Ga", 0.8333, 0.6667, 0.3863], ["Ga", 0.8333, 0.1667, 0.3863], ["N", 0.1667, 0.6667, 0.3723], ["N", 0.3333, 1.0, 0.3723], ["N", 0.1667, 0.1667, 0.3723], ["N", 0.3333, 0.5, 0.3723], ["N", 0.5, 0.8333, 0.3723], ["N", 0.5, 0.3333, 0.3723], ["N", 0.6667, 0.6667, 0.3723], ["N", 0.8333, 1.0, 0.3723], ["N", 0.6667, 0.1667, 0.3723], ["N", 0.8333, 0.5, 0.3723], ["N", 0.0, 0.8333, 0.3723], ["N", 1.0, 0.3333, 0.3723], ["H", 0.3333, 1.0, 0.35], ["H", 0.1667, 0.1667, 0.35], ["H", 0.3333, 0.5, 0.35], ["H", 0.5, 0.8333, 0.35], ["H", 0.6667, 0.6667, 0.35], ["H", 0.6667, 0.1667, 0.35], ["H", 0.8333, 0.5, 0.35], ["H", 0.0, 0.8333, 0.35], ["H", 1.0, 0.3333, 0.35], ["Ga", 0.0073, 0.5011, 0.0008], ["Ga", 0.1743, 0.8388, 0.004], ["Ga", 0.9999, 0.9976, 0.0012], ["Ga", 0.1754, 0.3394, 0.9998], ["Ga", 0.3373, 0.6753, 0.9984], ["Ga", 0.3492, 0.1719, 0.9993], ["Ga", 0.5081, 0.5089, 0.9987], ["Ga", 0.6684, 0.8328, 0.0019], ["Ga", 0.5079, 0.0028, 0.9996], ["Ga", 0.6778, 0.3395, 0.0012], ["Ga", 0.8436, 0.6688, 0.0015], ["Ga", 0.8431, 0.165, 0.9961], ["N", 0.171, 0.6685, 0.0147], ["N", 0.3431, 0.0066, 0.015], ["N", 0.176, 0.1689, 0.0125], ["N", 0.3414, 0.5091, 0.013], ["N", 0.5024, 0.834, 0.0143], ["N", 0.5101, 0.343, 0.0138], ["N", 0.675, 0.6679, 0.0138], ["N", 0.8345, 0.0, 0.0149], ["N", 0.6767, 0.1698, 0.0123], ["N", 0.8428, 0.5032, 0.0149], ["N", 0.0053, 0.8354, 0.0157], ["N", 0.0045, 0.3327, 0.0135], ["Ga", 0.1673, 0.6661, 0.0572], ["Ga", 0.3355, 0.002, 0.0573], ["Ga", 0.1682, 0.167, 0.0562], ["Ga", 0.3346, 0.5017, 0.0563], ["Ga", 0.4995, 0.8331, 0.0569], ["Ga", 0.5013, 0.335, 0.0566], ["Ga", 0.6675, 0.6664, 0.0569], ["Ga", 0.8335, 0.0008, 0.057], ["Ga", 0.6688, 0.1667, 0.0559], ["Ga", 0.8347, 0.5003, 0.0574], ["Ga", 0.0002, 0.8337, 0.0578], ["Ga", 0.9997, 0.3322, 0.0563], ["N", 0.0, 0.5, 0.0708], ["N", 0.1667, 0.8333, 0.0708], ["N", 0.0, 0.0, 0.0708], ["N", 0.1667, 0.3333, 0.0708], ["N", 0.3333, 0.6667, 0.0708], ["N", 0.3333, 0.1667, 0.0708], ["N", 0.5, 0.5, 0.0708], ["N", 0.6667, 0.8333, 0.0708], ["N", 0.5, 0.0, 0.0708], ["N", 0.6667, 0.3333, 0.0708], ["N", 0.8333, 0.6667, 0.0708], ["N", 0.8333, 0.1667, 0.0708], ["Ga", 0.0, 0.5, 0.1136], ["Ga", 0.1667, 0.8333, 0.1136], ["Ga", 0.0, 0.0, 0.1136], ["Ga", 0.1667, 0.3333, 0.1136], ["Ga", 0.3333, 0.6667, 0.1136], ["Ga", 0.3333, 0.1667, 0.1136], ["Ga", 0.5, 0.5, 0.1136], ["Ga", 0.6667, 0.8333, 0.1136], ["Ga", 0.5, 0.0, 0.1136], ["Ga", 0.6667, 0.3333, 0.1136], ["Ga", 0.8333, 0.6667, 0.1136], ["Ga", 0.8333, 0.1667, 0.1136], ["N", 0.1667, 0.6667, 0.1276], ["N", 0.3333, 1.0, 0.1276], ["N", 0.1667, 0.1667, 0.1276], ["N", 0.3333, 0.5, 0.1276], ["N", 0.5, 0.8333, 0.1276], ["N", 0.5, 0.3333, 0.1276], ["N", 0.6667, 0.6667, 0.1276], ["N", 0.8333, 1.0, 0.1276], ["N", 0.6667, 0.1667, 0.1276], ["N", 0.8333, 0.5, 0.1276], ["N", 0.0, 0.8333, 0.1276], ["N", 1.0, 0.3333, 0.1276], ["Ga", 0.1667, 0.6667, 0.1704], ["Ga", 0.3333, 1.0, 0.1704], ["Ga", 0.1667, 0.1667, 0.1704], ["Ga", 0.3333, 0.5, 0.1704], ["Ga", 0.5, 0.8333, 0.1704], ["Ga", 0.5, 0.3333, 0.1704], ["Ga", 0.6667, 0.6667, 0.1704], ["Ga", 0.8333, 1.0, 0.1704], ["Ga", 0.6667, 0.1667, 0.1704], ["Ga", 0.8333, 0.5, 0.1704], ["Ga", 0.0, 0.8333, 0.1704], ["Ga", 1.0, 0.3333, 0.1704], ["N", 0.0, 0.5, 0.1843], ["N", 0.1667, 0.8333, 0.1843], ["N", 0.0, 0.0, 0.1843], ["N", 0.1667, 0.3333, 0.1843], ["N", 0.3333, 0.6667, 0.1843], ["N", 0.3333, 0.1667, 0.1843], ["N", 0.5, 0.5, 0.1843], ["N", 0.6667, 0.8333, 0.1843], ["N", 0.5, 0.0, 0.1843], ["N", 0.6667, 0.3333, 0.1843], ["N", 0.8333, 0.6667, 0.1843], ["N", 0.8333, 0.1667, 0.1843], ["Ga", 0.0, 0.5, 0.2271], ["Ga", 0.1667, 0.8333, 0.2271], ["Ga", 0.0, 0.0, 0.2271], ["Ga", 0.1667, 0.3333, 0.2271], ["Ga", 0.3333, 0.6667, 0.2271], ["Ga", 0.3333, 0.1667, 0.2271], ["Ga", 0.5, 0.5, 0.2271], ["Ga", 0.6667, 0.8333, 0.2271], ["Ga", 0.5, 0.0, 0.2271], ["Ga", 0.6667, 0.3333, 0.2271], ["Ga", 0.8333, 0.6667, 0.2271], ["Ga", 0.8333, 0.1667, 0.2271], ["N", 0.1667, 0.6667, 0.2411], ["N", 0.3333, 1.0, 0.2411], ["N", 0.1667, 0.1667, 0.2411], ["N", 0.3333, 0.5, 0.2411], ["N", 0.5, 0.8333, 0.2411], ["N", 0.5, 0.3333, 0.2411], ["N", 0.6667, 0.6667, 0.2411], ["N", 0.8333, 1.0, 0.2411], ["N", 0.6667, 0.1667, 0.2411], ["N", 0.8333, 0.5, 0.2411], ["N", 0.0, 0.8333, 0.2411], ["N", 1.0, 0.3333, 0.2411], ["H", 0.3333, 1.0, 0.2634], ["H", 0.1667, 0.1667, 0.2634], ["H", 0.3333, 0.5, 0.2634], ["H", 0.5, 0.8333, 0.2634], ["H", 0.6667, 0.6667, 0.2634], ["H", 0.6667, 0.1667, 0.2634], ["H", 0.8333, 0.5, 0.2634], ["H", 0.0, 0.8333, 0.2634], ["H", 1.0, 0.3333, 0.2634], ["O", 0.7479, 0.17, 0.8406], ["N", 0.6676, 0.6749, 0.7092], ["O", 0.2054, 0.3277, 0.6543], ["O", 0.8744, 0.344, 0.7416], ["Al", 0.5204, 0.5329, 0.8186], ["O", 0.3214, 0.7558, 0.707], ["Al", 0.6637, 0.6746, 0.6689], ["Al", 0.8127, 0.9973, 0.6708], ["N", 0.6384, 0.1857, 0.9105], ["Al", 0.1614, 0.158, 0.6698], ["Al", 0.491, 0.3377, 0.7689], ["O", 0.5254, 0.1492, 0.8161], ["Al", 0.9198, 0.8301, 0.8894], ["O", 0.6764, 0.3344, 0.6505], ["N", 0.678, 0.7038, 0.8037], ["N", 0.9736, 0.4991, 0.6539], ["N", 0.5312, 0.7625, 0.7483], ["N", 0.3787, 0.1468, 0.8711], ["O", 0.3001, 0.6852, 0.957], ["O", 0.8026, 0.4974, 0.7024], ["O", 0.1842, 0.1428, 0.9248], ["O", 0.5407, 0.3726, 0.9152], ["O", 0.1788, 0.8547, 0.9634], ["O", 0.081, 0.3963, 0.8069], ["Al", 0.7859, 0.3383, 0.8873], ["O", 0.3381, 0.3756, 0.8941], ["O", 0.4879, 0.9865, 0.9604], ["Al", 0.1689, 0.5075, 0.9439], ["O", 0.5328, 0.9011, 0.8072], ["Al", 0.8257, 0.6538, 0.7199], ["Al", 0.7094, 0.841, 0.7297], ["Al", 0.0549, 0.1612, 0.9473], ["O", 0.024, 0.25, 0.8549], ["Al", 0.8429, 0.7572, 0.7786], ["O", 0.8313, 0.8947, 0.7586], ["O", 0.1942, 0.5038, 0.9068], ["O", 0.2825, 0.6183, 0.6523], ["O", 0.3378, 0.8738, 0.7637], ["O", 0.9137, 0.2955, 0.904], ["O", 0.2823, 0.9941, 0.8043], ["O", 0.5784, 0.0704, 0.761], ["Zr", 0.4693, 0.912, 0.7296], ["Al", 0.7384, 0.2293, 0.768], ["Al", 0.2314, 0.5562, 0.8187], ["Zr", 0.0141, 0.4711, 0.7736], ["O", 0.6365, 0.3228, 0.7573], ["Al", 0.0518, 0.1105, 0.8457], ["O", 0.0368, 0.2401, 0.7119], ["O", 0.9707, 0.7995, 0.7063], ["O", 0.4927, 0.0295, 0.6526], ["O", 0.8158, 0.3568, 0.8002], ["Al", 0.4497, 0.0014, 0.7907], ["Zr", 0.3526, 0.3364, 0.9351], ["Al", 0.6845, 0.2909, 0.8289], ["O", 0.432, 0.4475, 0.7535], ["O", 0.0454, 0.0089, 0.8765], ["O", 0.7831, 0.7852, 0.9178], ["N", 0.9388, 0.9787, 0.8164], ["Al", 0.9906, 0.8268, 0.6695], ["Al", 0.9095, 0.0488, 0.7814], ["N", 0.989, 0.9997, 0.6589], ["N", 0.1605, 0.819, 0.6575], ["O", 0.3287, 0.9557, 0.912], ["O", 0.1604, 0.6555, 0.803], ["Al", 0.2038, 0.0302, 0.8974], ["Al", 0.807, 0.9392, 0.9433], ["Al", 0.3281, 0.8683, 0.9452], ["Al", 0.8465, 0.554, 0.8643], ["Al", 0.3292, 0.4997, 0.6687], ["O", 0.4856, 0.3629, 0.8071], ["O", 0.6957, 0.8788, 0.8535], ["O", 0.0364, 0.8354, 0.7827], ["Al", 0.9279, 0.3057, 0.8302], ["O", 0.5142, 0.3216, 0.7053], ["N", 0.8144, 0.1563, 0.6568], ["N", 0.9791, 0.9719, 0.9599], ["O", 0.0125, 0.5011, 0.9586], ["O", 0.3424, 0.5201, 0.7068], ["Al", 0.1228, 0.0146, 0.7976], ["O", 0.6548, 0.8121, 0.9613], ["O", 0.5073, 0.5301, 0.9568], ["O", 0.0606, 0.8508, 0.9113], ["N", 0.8187, 0.6661, 0.6537], ["O", 0.5225, 0.9465, 0.871], ["N", 0.6701, 0.3834, 0.8603], ["Al", 0.1639, 0.7794, 0.7774], ["Al", 0.5732, 0.2613, 0.9377], ["Al", 0.6317, 0.989, 0.8386], ["O", 0.207, 0.1543, 0.8255], ["O", 0.4946, 0.5115, 0.8567], ["O", 0.1737, 0.4546, 0.7524], ["Al", 0.8689, 0.5149, 0.9437], ["O", 0.5062, 0.6883, 0.9027], ["O", 0.6864, 0.8346, 0.653], ["Al", 0.4993, 0.3606, 0.8764], ["O", 0.4183, 0.2147, 0.9599], ["Zr", 0.2015, 0.2837, 0.7416], ["N", 0.936, 0.4433, 0.8574], ["O", 0.2904, 0.1185, 0.6534], ["Al", 0.0655, 0.4103, 0.8784], ["O", 0.0896, 0.1278, 0.7703], ["O", 0.3776, 0.0226, 0.7052], ["O", 0.698, 0.2171, 0.7016], ["O", 0.7298, 0.9701, 0.7055], ["O", 0.4029, 0.599, 0.8062], ["O", 0.4973, 0.5436, 0.6534], ["N", 0.1821, 0.3498, 0.9581], ["Al", 0.6576, 0.1729, 0.6649], ["Al", 0.3661, 0.5364, 0.8806], ["Al", 0.7959, 0.8127, 0.8343], ["N", 0.8552, 0.7191, 0.8581], ["Al", 0.8167, 0.5017, 0.6637], ["O", 0.7171, 0.3707, 0.9606], ["Al", 0.6677, 0.3445, 0.7192], ["O", 0.7312, 0.981, 0.9116], ["O", 0.8475, 0.5112, 0.9061], ["O", 0.3414, 0.1878, 0.7547], ["Al", 0.1426, 0.639, 0.6694], ["Al", 0.7802, 0.1533, 0.923], ["O", 0.0978, 0.5171, 0.6992], ["N", 0.8677, 0.1332, 0.9556], ["Al", 0.5421, 0.7546, 0.7893], ["O", 0.807, 0.6185, 0.7566], ["Al", 0.6096, 0.8601, 0.8873], ["Al", 0.0237, 0.8401, 0.9484], ["Al", 0.3725, 0.1713, 0.7174], ["Al", 0.4956, 0.5892, 0.7294], ["Al", 0.4757, 0.0633, 0.8892], ["Al", 0.3238, 0.9843, 0.6684], ["O", 0.8389, 0.1544, 0.7826], ["O", 0.2253, 0.1801, 0.7054], ["O", 0.8883, 0.6699, 0.9609], ["O", 0.1075, 0.6468, 0.749], ["Al", 0.6075, 0.6791, 0.934], ["Zr", 0.9292, 0.3209, 0.6978], ["Al", 0.2212, 0.5967, 0.7266], ["Al", 0.3654, 0.1491, 0.8295], ["O", 0.2425, 0.5324, 0.8558]]}, "structure_after_r2scan": {"lattice_angstrom": [[9.567, 5.524, 0.0], [-9.567, 5.524, 0.0], [0.0, 0.0, 45.737]], "sites_fractional": [["Ga", 0.9906, 0.4948, 0.6144], ["Ga", 0.1599, 0.828, 0.615], ["Ga", 0.9928, 0.9992, 0.6161], ["Ga", 0.165, 0.3312, 0.613], ["Ga", 0.323, 0.661, 0.613], ["Ga", 0.3248, 0.1608, 0.6138], ["Ga", 0.497, 0.5034, 0.6127], ["Ga", 0.6646, 0.8342, 0.6128], ["Ga", 0.4953, 0.0002, 0.6121], ["Ga", 0.6621, 0.3336, 0.6105], ["Ga", 0.8281, 0.6679, 0.6124], ["Ga", 0.833, 0.1689, 0.6157], ["N", 0.1596, 0.6638, 0.5992], ["N", 0.3273, 0.9964, 0.5994], ["N", 0.1606, 0.163, 0.5998], ["N", 0.3293, 0.4986, 0.599], ["N", 0.4936, 0.8305, 0.6009], ["N", 0.4912, 0.3316, 0.6005], ["N", 0.6615, 0.6673, 0.5983], ["N", 0.8303, 0.0014, 0.5996], ["N", 0.6638, 0.1656, 0.599], ["N", 0.8275, 0.5005, 0.5979], ["N", 0.9976, 0.8357, 0.6], ["N", 0.999, 0.3321, 0.6], ["Ga", 0.1653, 0.6665, 0.5569], ["Ga", 0.3319, 0.9991, 0.5568], ["Ga", 0.1652, 0.1656, 0.5571], ["Ga", 0.3326, 0.4996, 0.5565], ["Ga", 0.4992, 0.8327, 0.557], ["Ga", 0.4983, 0.333, 0.5569], ["Ga", 0.6665, 0.6669, 0.5562], ["Ga", 0.834, 0.0009, 0.5572], ["Ga", 0.6673, 0.1663, 0.5565], ["Ga", 0.8336, 0.5008, 0.5561], ["Ga", 0.0003, 0.8344, 0.5573], ["Ga", 0.9997, 0.3331, 0.5572], ["N", 0.0, 0.5, 0.5427], ["N", 0.1667, 0.8333, 0.5427], ["N", 0.0, 0.0, 0.5427], ["N", 0.1667, 0.3333, 0.5427], ["N", 0.3333, 0.6667, 0.5427], ["N", 0.3333, 0.1667, 0.5427], ["N", 0.5, 0.5, 0.5427], ["N", 0.6667, 0.8333, 0.5427], ["N", 0.5, 0.0, 0.5427], ["N", 0.6667, 0.3333, 0.5427], ["N", 0.8333, 0.6667, 0.5427], ["N", 0.8333, 0.1667, 0.5427], ["Ga", 0.0, 0.5, 0.4999], ["Ga", 0.1667, 0.8333, 0.4999], ["Ga", 0.0, 0.0, 0.4999], ["Ga", 0.1667, 0.3333, 0.4999], ["Ga", 0.3333, 0.6667, 0.4999], ["Ga", 0.3333, 0.1667, 0.4999], ["Ga", 0.5, 0.5, 0.4999], ["Ga", 0.6667, 0.8333, 0.4999], ["Ga", 0.5, 0.0, 0.4999], ["Ga", 0.6667, 0.3333, 0.4999], ["Ga", 0.8333, 0.6667, 0.4999], ["Ga", 0.8333, 0.1667, 0.4999], ["N", 0.1667, 0.6667, 0.4859], ["N", 0.3333, 1.0, 0.4859], ["N", 0.1667, 0.1667, 0.4859], ["N", 0.3333, 0.5, 0.4859], ["N", 0.5, 0.8333, 0.4859], ["N", 0.5, 0.3333, 0.4859], ["N", 0.6667, 0.6667, 0.4859], ["N", 0.8333, 1.0, 0.4859], ["N", 0.6667, 0.1667, 0.4859], ["N", 0.8333, 0.5, 0.4859], ["N", 0.0, 0.8333, 0.4859], ["N", 1.0, 0.3333, 0.4859], ["Ga", 0.1667, 0.6667, 0.4431], ["Ga", 0.3333, 1.0, 0.4431], ["Ga", 0.1667, 0.1667, 0.4431], ["Ga", 0.3333, 0.5, 0.4431], ["Ga", 0.5, 0.8333, 0.4431], ["Ga", 0.5, 0.3333, 0.4431], ["Ga", 0.6667, 0.6667, 0.4431], ["Ga", 0.8333, 1.0, 0.4431], ["Ga", 0.6667, 0.1667, 0.4431], ["Ga", 0.8333, 0.5, 0.4431], ["Ga", 0.0, 0.8333, 0.4431], ["Ga", 1.0, 0.3333, 0.4431], ["N", 0.0, 0.5, 0.4291], ["N", 0.1667, 0.8333, 0.4291], ["N", 0.0, 0.0, 0.4291], ["N", 0.1667, 0.3333, 0.4291], ["N", 0.3333, 0.6667, 0.4291], ["N", 0.3333, 0.1667, 0.4291], ["N", 0.5, 0.5, 0.4291], ["N", 0.6667, 0.8333, 0.4291], ["N", 0.5, 0.0, 0.4291], ["N", 0.6667, 0.3333, 0.4291], ["N", 0.8333, 0.6667, 0.4291], ["N", 0.8333, 0.1667, 0.4291], ["Ga", 0.0, 0.5, 0.3863], ["Ga", 0.1667, 0.8333, 0.3863], ["Ga", 0.0, 0.0, 0.3863], ["Ga", 0.1667, 0.3333, 0.3863], ["Ga", 0.3333, 0.6667, 0.3863], ["Ga", 0.3333, 0.1667, 0.3863], ["Ga", 0.5, 0.5, 0.3863], ["Ga", 0.6667, 0.8333, 0.3863], ["Ga", 0.5, 0.0, 0.3863], ["Ga", 0.6667, 0.3333, 0.3863], ["Ga", 0.8333, 0.6667, 0.3863], ["Ga", 0.8333, 0.1667, 0.3863], ["N", 0.1667, 0.6667, 0.3723], ["N", 0.3333, 1.0, 0.3723], ["N", 0.1667, 0.1667, 0.3723], ["N", 0.3333, 0.5, 0.3723], ["N", 0.5, 0.8333, 0.3723], ["N", 0.5, 0.3333, 0.3723], ["N", 0.6667, 0.6667, 0.3723], ["N", 0.8333, 1.0, 0.3723], ["N", 0.6667, 0.1667, 0.3723], ["N", 0.8333, 0.5, 0.3723], ["N", 0.0, 0.8333, 0.3723], ["N", 1.0, 0.3333, 0.3723], ["H", 0.3333, 1.0, 0.35], ["H", 0.1667, 0.1667, 0.35], ["H", 0.3333, 0.5, 0.35], ["H", 0.5, 0.8333, 0.35], ["H", 0.6667, 0.6667, 0.35], ["H", 0.6667, 0.1667, 0.35], ["H", 0.8333, 0.5, 0.35], ["H", 0.0, 0.8333, 0.35], ["H", 1.0, 0.3333, 0.35], ["Ga", 0.0049, 0.499, 0.0003], ["Ga", 0.1719, 0.8366, 0.004], ["Ga", 0.997, 0.9951, 0.001], ["Ga", 0.1731, 0.3367, 0.9995], ["Ga", 0.3347, 0.6712, 0.9983], ["Ga", 0.3482, 0.1699, 0.9985], ["Ga", 0.5056, 0.5061, 0.9985], ["Ga", 0.6658, 0.8297, 0.0019], ["Ga", 0.5046, 0.9987, 0.9998], ["Ga", 0.6755, 0.3371, 0.0004], ["Ga", 0.8411, 0.6659, 0.0016], ["Ga", 0.8404, 0.1626, 0.9957], ["N", 0.169, 0.6662, 0.0146], ["N", 0.3408, 0.0049, 0.015], ["N", 0.1744, 0.1664, 0.0123], ["N", 0.3392, 0.5061, 0.013], ["N", 0.4999, 0.8301, 0.0145], ["N", 0.5085, 0.3406, 0.0134], ["N", 0.673, 0.665, 0.0139], ["N", 0.8321, 0.998, 0.0149], ["N", 0.674, 0.1675, 0.0121], ["N", 0.8405, 0.5002, 0.0149], ["N", 0.003, 0.8334, 0.0158], ["N", 0.0025, 0.331, 0.0134], ["Ga", 0.167, 0.6657, 0.057], ["Ga", 0.3352, 0.002, 0.0571], ["Ga", 0.1683, 0.1668, 0.0558], ["Ga", 0.3342, 0.5013, 0.0561], ["Ga", 0.4991, 0.8325, 0.0568], ["Ga", 0.501, 0.3346, 0.0563], ["Ga", 0.6671, 0.6659, 0.0568], ["Ga", 0.833, 0.0006, 0.0568], ["Ga", 0.6685, 0.1664, 0.0556], ["Ga", 0.8345, 0.4998, 0.0572], ["Ga", 0.9999, 0.8336, 0.0577], ["Ga", 0.9995, 0.332, 0.0561], ["N", 0.0, 0.5, 0.0708], ["N", 0.1667, 0.8333, 0.0708], ["N", 0.0, 0.0, 0.0708], ["N", 0.1667, 0.3333, 0.0708], ["N", 0.3333, 0.6667, 0.0708], ["N", 0.3333, 0.1667, 0.0708], ["N", 0.5, 0.5, 0.0708], ["N", 0.6667, 0.8333, 0.0708], ["N", 0.5, 0.0, 0.0708], ["N", 0.6667, 0.3333, 0.0708], ["N", 0.8333, 0.6667, 0.0708], ["N", 0.8333, 0.1667, 0.0708], ["Ga", 0.0, 0.5, 0.1136], ["Ga", 0.1667, 0.8333, 0.1136], ["Ga", 0.0, 0.0, 0.1136], ["Ga", 0.1667, 0.3333, 0.1136], ["Ga", 0.3333, 0.6667, 0.1136], ["Ga", 0.3333, 0.1667, 0.1136], ["Ga", 0.5, 0.5, 0.1136], ["Ga", 0.6667, 0.8333, 0.1136], ["Ga", 0.5, 0.0, 0.1136], ["Ga", 0.6667, 0.3333, 0.1136], ["Ga", 0.8333, 0.6667, 0.1136], ["Ga", 0.8333, 0.1667, 0.1136], ["N", 0.1667, 0.6667, 0.1276], ["N", 0.3333, 1.0, 0.1276], ["N", 0.1667, 0.1667, 0.1276], ["N", 0.3333, 0.5, 0.1276], ["N", 0.5, 0.8333, 0.1276], ["N", 0.5, 0.3333, 0.1276], ["N", 0.6667, 0.6667, 0.1276], ["N", 0.8333, 1.0, 0.1276], ["N", 0.6667, 0.1667, 0.1276], ["N", 0.8333, 0.5, 0.1276], ["N", 0.0, 0.8333, 0.1276], ["N", 1.0, 0.3333, 0.1276], ["Ga", 0.1667, 0.6667, 0.1704], ["Ga", 0.3333, 1.0, 0.1704], ["Ga", 0.1667, 0.1667, 0.1704], ["Ga", 0.3333, 0.5, 0.1704], ["Ga", 0.5, 0.8333, 0.1704], ["Ga", 0.5, 0.3333, 0.1704], ["Ga", 0.6667, 0.6667, 0.1704], ["Ga", 0.8333, 1.0, 0.1704], ["Ga", 0.6667, 0.1667, 0.1704], ["Ga", 0.8333, 0.5, 0.1704], ["Ga", 0.0, 0.8333, 0.1704], ["Ga", 1.0, 0.3333, 0.1704], ["N", 0.0, 0.5, 0.1843], ["N", 0.1667, 0.8333, 0.1843], ["N", 0.0, 0.0, 0.1843], ["N", 0.1667, 0.3333, 0.1843], ["N", 0.3333, 0.6667, 0.1843], ["N", 0.3333, 0.1667, 0.1843], ["N", 0.5, 0.5, 0.1843], ["N", 0.6667, 0.8333, 0.1843], ["N", 0.5, 0.0, 0.1843], ["N", 0.6667, 0.3333, 0.1843], ["N", 0.8333, 0.6667, 0.1843], ["N", 0.8333, 0.1667, 0.1843], ["Ga", 0.0, 0.5, 0.2271], ["Ga", 0.1667, 0.8333, 0.2271], ["Ga", 0.0, 0.0, 0.2271], ["Ga", 0.1667, 0.3333, 0.2271], ["Ga", 0.3333, 0.6667, 0.2271], ["Ga", 0.3333, 0.1667, 0.2271], ["Ga", 0.5, 0.5, 0.2271], ["Ga", 0.6667, 0.8333, 0.2271], ["Ga", 0.5, 0.0, 0.2271], ["Ga", 0.6667, 0.3333, 0.2271], ["Ga", 0.8333, 0.6667, 0.2271], ["Ga", 0.8333, 0.1667, 0.2271], ["N", 0.1667, 0.6667, 0.2411], ["N", 0.3333, 1.0, 0.2411], ["N", 0.1667, 0.1667, 0.2411], ["N", 0.3333, 0.5, 0.2411], ["N", 0.5, 0.8333, 0.2411], ["N", 0.5, 0.3333, 0.2411], ["N", 0.6667, 0.6667, 0.2411], ["N", 0.8333, 1.0, 0.2411], ["N", 0.6667, 0.1667, 0.2411], ["N", 0.8333, 0.5, 0.2411], ["N", 0.0, 0.8333, 0.2411], ["N", 1.0, 0.3333, 0.2411], ["H", 0.3333, 1.0, 0.2634], ["H", 0.1667, 0.1667, 0.2634], ["H", 0.3333, 0.5, 0.2634], ["H", 0.5, 0.8333, 0.2634], ["H", 0.6667, 0.6667, 0.2634], ["H", 0.6667, 0.1667, 0.2634], ["H", 0.8333, 0.5, 0.2634], ["H", 0.0, 0.8333, 0.2634], ["H", 1.0, 0.3333, 0.2634], ["O", 0.7379, 0.1666, 0.847], ["N", 0.6645, 0.6764, 0.71], ["O", 0.2053, 0.3271, 0.6539], ["O", 0.877, 0.3447, 0.7441], ["Al", 0.5319, 0.5531, 0.819], ["O", 0.3227, 0.7597, 0.7079], ["Al", 0.6621, 0.6764, 0.6695], ["Al", 0.8107, 0.0004, 0.6713], ["N", 0.6278, 0.1768, 0.9093], ["Al", 0.1588, 0.1599, 0.6712], ["Al", 0.4883, 0.3431, 0.7681], ["O", 0.5094, 0.1579, 0.814], ["Al", 0.912, 0.8203, 0.8894], ["O", 0.6754, 0.3358, 0.6512], ["N", 0.6814, 0.7204, 0.8037], ["N", 0.9723, 0.4992, 0.6547], ["N", 0.5302, 0.7669, 0.7483], ["N", 0.3641, 0.1254, 0.8731], ["O", 0.2927, 0.6743, 0.9571], ["O", 0.793, 0.4946, 0.7032], ["O", 0.178, 0.1359, 0.9251], ["O", 0.5366, 0.3747, 0.9144], ["O", 0.1718, 0.8474, 0.9637], ["O", 0.0687, 0.4018, 0.8057], ["Al", 0.7635, 0.2953, 0.8773], ["O", 0.3301, 0.3636, 0.8926], ["O", 0.4781, 0.9699, 0.9613], ["Al", 0.1617, 0.4986, 0.9431], ["O", 0.5402, 0.9087, 0.8083], ["Al", 0.8223, 0.6548, 0.7212], ["Al", 0.7072, 0.8443, 0.73], ["Al", 0.0485, 0.156, 0.9469], ["O", 0.0208, 0.2479, 0.8521], ["Al", 0.8472, 0.7763, 0.779], ["O", 0.8296, 0.912, 0.7589], ["O", 0.1857, 0.4908, 0.906], ["O", 0.2795, 0.6163, 0.653], ["O", 0.3429, 0.8792, 0.7632], ["O", 0.9011, 0.2818, 0.901], ["O", 0.2831, 0.9475, 0.8093], ["O", 0.5858, 0.0741, 0.7615], ["Zr", 0.4749, 0.9187, 0.7297], ["Al", 0.7352, 0.2386, 0.7696], ["Al", 0.2274, 0.5551, 0.8183], ["Zr", 0.0031, 0.4911, 0.7768], ["O", 0.6306, 0.3237, 0.7561], ["Al", 0.0508, 0.1088, 0.8457], ["O", 0.041, 0.2608, 0.7099], ["O", 0.9663, 0.7966, 0.7064], ["O", 0.4896, 0.0314, 0.6532], ["O", 0.7971, 0.368, 0.8003], ["Al", 0.4568, 0.0008, 0.7914], ["Zr", 0.3463, 0.3295, 0.9343], ["Al", 0.6432, 0.337, 0.8211], ["O", 0.4237, 0.4501, 0.7542], ["O", 0.0396, 0.0032, 0.8761], ["O", 0.7764, 0.7806, 0.9178], ["N", 0.9364, 0.9861, 0.8157], ["Al", 0.9887, 0.8281, 0.67], ["Al", 0.8996, 0.0632, 0.783], ["N", 0.9869, 0.0012, 0.6594], ["N", 0.1592, 0.8208, 0.6579], ["O", 0.3177, 0.9356, 0.9129], ["O", 0.1613, 0.6599, 0.8041], ["Al", 0.1946, 0.0194, 0.8979], ["Al", 0.7993, 0.934, 0.9431], ["Al", 0.3194, 0.8539, 0.9458], ["Al", 0.8403, 0.5451, 0.8669], ["Al", 0.3285, 0.4971, 0.6689], ["O", 0.5412, 0.4081, 0.8041], ["O", 0.6962, 0.8777, 0.8551], ["O", 0.0447, 0.8606, 0.7819], ["Al", 0.9054, 0.2943, 0.8281], ["O", 0.4942, 0.3149, 0.7072], ["N", 0.8113, 0.1579, 0.6569], ["N", 0.9717, 0.9667, 0.96], ["O", 0.0075, 0.4954, 0.9583], ["O", 0.3399, 0.5023, 0.7064], ["Al", 0.1102, 0.0356, 0.7942], ["O", 0.65, 0.8042, 0.9617], ["O", 0.5014, 0.5232, 0.957], ["O", 0.0533, 0.8461, 0.9116], ["N", 0.817, 0.6674, 0.654], ["O", 0.5111, 0.9313, 0.8718], ["N", 0.6587, 0.3797, 0.8596], ["Al", 0.1757, 0.8035, 0.7828], ["Al", 0.5745, 0.2656, 0.9356], ["Al", 0.6316, 0.9884, 0.841], ["O", 0.2104, 0.1398, 0.8244], ["O", 0.4861, 0.5088, 0.8558], ["O", 0.1738, 0.4807, 0.7527], ["Al", 0.866, 0.5129, 0.9425], ["O", 0.4981, 0.677, 0.9032], ["O", 0.6857, 0.8364, 0.6534], ["Al", 0.4919, 0.3586, 0.8758], ["O", 0.417, 0.2126, 0.9589], ["Zr", 0.2012, 0.3113, 0.7406], ["N", 0.9278, 0.4378, 0.8562], ["O", 0.2869, 0.12, 0.6542], ["Al", 0.0544, 0.4033, 0.8766], ["O", 0.0795, 0.1546, 0.7702], ["O", 0.3704, 0.0237, 0.7064], ["O", 0.691, 0.2171, 0.7021], ["O", 0.7246, 0.9716, 0.7056], ["O", 0.4032, 0.6046, 0.8062], ["O", 0.4975, 0.5464, 0.6531], ["N", 0.1776, 0.3439, 0.9579], ["Al", 0.6556, 0.1731, 0.6653], ["Al", 0.3544, 0.5265, 0.8804], ["Al", 0.7981, 0.8174, 0.8351], ["N", 0.8502, 0.7133, 0.8574], ["Al", 0.8154, 0.504, 0.6644], ["O", 0.7144, 0.3683, 0.9599], ["Al", 0.6514, 0.3394, 0.7182], ["O", 0.7186, 0.9735, 0.9127], ["O", 0.8489, 0.524, 0.906], ["O", 0.333, 0.1847, 0.7585], ["Al", 0.1423, 0.6422, 0.6699], ["Al", 0.7728, 0.1499, 0.9225], ["O", 0.0867, 0.537, 0.702], ["N", 0.8623, 0.13, 0.9553], ["Al", 0.5429, 0.7623, 0.7894], ["O", 0.8102, 0.6325, 0.7583], ["Al", 0.6019, 0.8496, 0.8881], ["Al", 0.017, 0.8342, 0.9486], ["Al", 0.3546, 0.1635, 0.7207], ["Al", 0.4884, 0.5923, 0.7296], ["Al", 0.4632, 0.045, 0.8908], ["Al", 0.3214, 0.9875, 0.6694], ["O", 0.8284, 0.1663, 0.7914], ["O", 0.2113, 0.1758, 0.7076], ["O", 0.8839, 0.6651, 0.9615], ["O", 0.0953, 0.6696, 0.7527], ["Al", 0.6024, 0.6716, 0.9341], ["Zr", 0.9253, 0.3352, 0.6991], ["Al", 0.2005, 0.6254, 0.7305], ["Al", 0.3397, 0.0937, 0.8334], ["O", 0.2347, 0.5257, 0.8551]]}, "definitions": "The barrier for holes is the channel's valence edge less the insulator's, and that for electrons is the insulator's conduction edge less the channel's. By our own rule, the glass's valence edge passes over one filled level for every 20 anions, which in oxides usually puts it 0.2 to 0.7 eV under the highest, and with nitrogen can put it further. Its conduction edge passes over up to as many empty levels that are spread over fewer than ten atoms.", "run_times": ["r²SCAN and HSE06 on the channel's crystal (4 atoms): 11 s on 16 vCPUs (Intel Xeon).", "melt, quench and vibrations of the glass with PET-MAD, 6 runs (123 atoms): 1,452 to 2,868 s each on 4 vCPUs (AMD EPYC, Intel Xeon).", "r²SCAN relaxation of the glass in the DFT code, 6 runs (123 atoms): 143 to 448 s each on 16 vCPUs (AMD EPYC, Intel Xeon).", "levels of the glass in the DFT code, once with HSE06 and twice with dielectric-dependent PBE0, 6 runs (123 atoms): 158 to 233 s each on 16 vCPUs (AMD EPYC, Intel Xeon).", "melt and quench of the insulator on the channel with PET-MAD, 10 runs (306 atoms): 778 to 1,897 s each on 16 vCPUs (AMD EPYC, Intel Xeon).", "r²SCAN relaxation of the stack in the DFT code, 10 runs (396 atoms): 290 to 830 s each on 16 vCPUs (AMD EPYC)."]}